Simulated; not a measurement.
{"formula": "K3HF2", "space_group": "Immm", "property": "effective masses", "method": {"name": "r²SCAN without spin–orbit coupling or phonons, as the bare bands' conductivity masses, averaged over each edge's carriers at 300 K", "program": "The DFT code and BoltzTraP2 26.3.1", "known_error": "In our tests against HSE06 with spin–orbit coupling, r²SCAN's mean masses were 8% off for the electrons of 12 semiconductors and 13% off for the holes of nine, which were mostly too light."}, "notes": ["A carrier's mass is the harmonic mean over directions.", "The distance to the next band is the least at one k-point, among the states within 0.1 eV of the edge.", "Values are capped at 50 mₑ. A heavier mass is only rough, and the interpolation's noise can make it far too light.", "Coordinates of k are in the reciprocal axes of the conventional cell.", "The remaining notes are on the crystal's structure and ground state.", "The gap in r²SCAN is typically 20 to 30% too narrow, by our tests."], "values": {"electron_mass_mₑ": 1.1, "electron_masses_by_direction_mₑ": {"along a": 0.7, "along b": 1.2, "along c": 1.8}, "electron_density_of_states_mass_mₑ": 1.1, "effective_density_of_conduction_states_at_300_K_per_cm3": 3.1e+19, "conduction_bottom_at": "zone-boundary point k = (0, 0, 1)", "distance_to_the_next_conduction_band_eV": 1.18, "hole_mass_mₑ": 2.7, "hole_masses_by_direction_mₑ": {"along b": 1.4, "along a": 2.4, "along c": "over 50"}, "hole_density_of_states_mass_mₑ": 5.6, "effective_density_of_valence_states_at_300_K_per_cm3": 3.3e+20, "valence_top_at": "zone-boundary point k = (0.5, 0.5, 0)", "distance_to_the_next_valence_band_eV": "over 3"}, "structure": {"cell": {"a": 3.824, "b": 5.396, "c": 11.481}, "sites": [["K", "2a", 0, 0, 0], ["K", "4i", 0, 0, 0.326], ["H", "2d", 0.5, 0, 0.5], ["F", "4j", 0.5, 0, 0.1663]], "relaxed_in": "r²SCAN", "starting_structure": "a calculated one from the Alexandria database"}, "ground_state": {"method": "r²SCAN", "program": "dft", "energy_above_hull_meV_per_atom": 4, "magnetic_order": "none"}, "notes_on_the_results": {"notes": ["Holes, whose edge lies at the zone-boundary point k = (0.5, 0.5, 0): 1.43 mₑ along b, 2.41 along a and 5600 along c, with a harmonic mean of 2.69. Their density-of-states mass, with all bands and valleys, is 5.62 mₑ. At the edge's own wavevector, the next band lies 3.13 eV lower. Among the states within 0.1 eV of the edge, that vertical distance falls to about 3.01 eV."]}, "run_times": {"this_property": ["r²SCAN single point with band energies, 6 runs (6 atoms, 72 k-points): from 5 s (bands at 1 k-point) to 21 s (bands at 320 k-points) on 4 vCPUs (Intel Xeon), summing to 88 s.", "BoltzTraP2, band interpolation and Boltzmann transport (6 atoms, 2 bands, 594 irreducible k-points): 7 s on 4 vCPUs (AMD EPYC).", "Together these used 6.3 vCPU-minutes."]}}